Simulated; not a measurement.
{"formula": "Ta2CoIrGe2", "space_group": "Pm", "property": "effective masses", "method": {"name": "r²SCAN without spin–orbit coupling or phonons, as the bare bands' conductivity masses, averaged over each edge's carriers at 300 K", "program": "The DFT code and BoltzTraP2 26.3.1", "known_error": "We have no test on the edges of a gap that may lie between d levels, whose masses depend strongly on the functional."}, "notes": ["A carrier's mass is the harmonic mean over directions.", "The distance to the next band is the least at one k-point, among the states within 0.1 eV of the edge.", "Spin–orbit coupling on its heavy atoms can change the masses markedly.", "Coordinates of k are in the reciprocal axes of the conventional cell.", "The remaining notes are on the crystal's structure and ground state.", "r²SCAN puts the magnetic metals Cr, Fe and Co too low in energy beside many of their compounds, so one that has been made can seem unstable, most of all where that element is among its competing phases.", "In an intermetallic compound, boride, carbide or silicide of a transition metal, the gap in r²SCAN can be too wide as well as too narrow.", "With spin–orbit coupling a gap in r²SCAN is usually too narrow, so it needn't be nearer the real one than the gap without."], "caution": "The crystal's structure or ground state is in some doubt; see the notes after the results.", "structure": {"cell": {"a": 7.158, "b": 4.116, "c": 13.672, "beta": 99.72}, "sites": [["Ta", "1a", 0, 0, 0], ["Ta", "1a", 0.2389, 0, 0.7496], ["Ta", "1a", 0.488, 0, 0.5028], ["Ta", "1a", 0.7456, 0, 0.2417], ["Ta", "1b", 0.0089, 0.5, 0.5052], ["Ta", "1b", 0.2447, 0.5, 0.241], ["Ta", "1b", 0.5026, 0.5, 0.0056], ["Ta", "1b", 0.7635, 0.5, 0.758], ["Co", "1a", 0.1853, 0, 0.5658], ["Co", "1a", 0.688, 0, 0.0612], ["Co", "1a", 0.9407, 0, 0.817], ["Co", "1b", 0.1856, 0.5, 0.0598], ["Ir", "1a", 0.4331, 0, 0.3095], ["Ir", "1b", 0.4377, 0.5, 0.8155], ["Ir", "1b", 0.6877, 0.5, 0.5671], ["Ir", "1b", 0.9359, 0.5, 0.311], ["Ge", "1a", 0.1238, 0, 0.3817], ["Ge", "1a", 0.3704, 0, 0.1169], ["Ge", "1a", 0.6362, 0, 0.8804], ["Ge", "1a", 0.8834, 0, 0.6315], ["Ge", "1b", 0.12, 0.5, 0.8794], ["Ge", "1b", 0.3652, 0.5, 0.6258], ["Ge", "1b", 0.6238, 0.5, 0.3769], ["Ge", "1b", 0.8732, 0.5, 0.1173]], "relaxed_in": "r²SCAN", "starting_structure": "a calculated one from the Open Quantum Materials Database"}, "values": {"electron_mass_mₑ": 1.9, "electron_masses_by_direction_mₑ": {"along a": 1.1, "along b": 1.6, "normal to the ab plane": 11}, "electron_density_of_states_mass_mₑ": 2.6, "effective_density_of_conduction_states_at_300_K_per_cm3": 1.1e+20, "conduction_bottom_at": "zone-boundary point k = (0.5, 0.5, 0)", "distance_to_the_next_conduction_band_eV": 0.03, "hole_mass_mₑ": 1.3, "hole_masses_by_direction_mₑ": {"along b": 0.88, "along a": 0.93, "normal to the ab plane": 7.5}, "hole_density_of_states_mass_mₑ": 2.1, "effective_density_of_valence_states_at_300_K_per_cm3": 7.7e+19, "valence_top_at": "Γ", "distance_to_the_next_valence_band_eV": 0.0}, "ground_state": {"method": "r²SCAN", "program": "dft", "energy_above_hull_meV_per_atom": 29, "magnetic_order": "none"}, "notes_on_the_results": {"notes": ["The remaining notes are on the crystal's structure and ground state.", "The ground state's band edges weren't searched for again with spin–orbit coupling, so its gap with that may be too wide."]}, "run_times": {"this_property": ["r²SCAN single point with band energies, 6 runs (24 atoms, 30 k-points): from 34 s (bands at 46 k-points) to 4.3 min (bands at 320 k-points) on 16 vCPUs (Intel Xeon), summing to 16 min.", "BoltzTraP2, band interpolation and Boltzmann transport (24 atoms, 14 bands, 809 irreducible k-points): 41 s on 4 vCPUs (AMD EPYC).", "Together these used 4.4 vCPU-hours."]}}